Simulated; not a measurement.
{"formula": "SrFeGe3", "space_group": "I4mm", "property": "altermagnetism and spin splitting", "method": {"name": "r²SCAN", "program": "dft", "known_error": "Its classing of a given order agreed with a second analysis for all 137 antiferromagnets in our tests, so it is as sure as the calculated order and structure."}, "notes": ["The remaining notes are on the crystal's structure and ground state.", "r²SCAN puts the magnetic metals Cr, Fe and Co too low in energy beside many of their compounds, so one that has been made can seem unstable, most of all where that element is among its competing phases.", "r²SCAN can give a metal moments that are too large, or that the real one lacks, and can choose the wrong order."], "structure": {"cell": {"a": 4.454, "c": 10.042}, "sites": [["Sr", "2a", 0, 0, 0], ["Fe", "2a", 0, 0, 0.3461], ["Ge", "2a", 0, 0, 0.5846], ["Ge", "4b", 0, 0.5, 0.2454]], "relaxed_in": "r²SCAN", "starting_structure": "a calculated one from the Alexandria database"}, "values": {"is_altermagnet": false, "largest_spin_moment_within_a_sphere_μB": 2.21}, "ground_state": {"method": "r²SCAN", "program": "dft", "energy_above_hull_meV_per_atom": 142, "magnetic_order": "antiferromagnetic"}, "notes_on_the_results": {"notes": ["In the calculated order, spins are parallel out to 4.45 Å, and opposed in all of the Fe–Fe pairs at 5.93 Å and in none at 6.30 Å. The real crystal's pattern can be another.", "It isn't an altermagnet, since a translation takes one spin's atoms to the other's, which makes the two spins' bands the same at every k-point. None of the orders that were searched is one.", "The remaining notes are on the crystal's structure and ground state.", "Against the structure on which the magnetic orders were first compared, the lowest one's relaxation shifts atoms by up to 0.07 Å."]}}